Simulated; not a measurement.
{"formula": "Cu3NbTe3S", "space_group": "R3m", "property": "infrared spectrum", "method": {"name": "r²SCAN+rVV10, from the harmonic vibrations at Γ and the Born charges, with the response to a field in r²SCAN", "program": "dft", "known_error": "In our tests of r²SCAN on 200 measured infrared and Raman lines of 41 crystals, half of the frequencies were within 1.6% and nine in ten within 7%, soft ones worst, but no intensity was compared with a measurement."}, "notes": ["By symmetry, the optical modes are 5A1 + 7E, seen in both Raman and infrared spectra; and 2A2, seen in neither.", "Only a few kinds of bond are examined in naming a mode's motion, so it may also stretch others.", "The lines are at their harmonic, transverse frequencies. Stability away from Γ wasn't calculated. Intensities are areas, averaged over directions and for a mole of the formula as it's written. A relative one has the largest as 100, and is null where symmetry forbids the line. Brackets give the direction of the field that is absorbed. Only the main shares of the kinetic energy are given.", "The values leave out spin–orbit coupling.", "The remaining notes are on the crystal's structure and ground state.", "r²SCAN+rVV10 puts Cu's and Ag's filled d levels too high, so such a compound's gap is typically 0.6 to 1.1 eV too narrow, and can close."], "values": {"infrared_active_lines": 12, "strongest_line_cm-1": 407, "its_intensity_km_per_mol": 154, "total_intensity_km_per_mol": 254, "highest_polar_longitudinal_frequency_cm-1": 413, "lines": [{"frequency_cm-1": 65, "symmetry": "A2", "relative_intensity": null, "raman_active": false, "kinetic_energy": "Te 65%, Cu 35%"}, {"frequency_cm-1": 73, "symmetry": "E (⊥ c)", "relative_intensity": 1, "raman_active": true, "kinetic_energy": "Te 48%, Cu 48%"}, {"frequency_cm-1": 117, "symmetry": "E (⊥ c)", "relative_intensity": 6, "raman_active": true, "kinetic_energy": "Te 76%"}, {"frequency_cm-1": 124, "symmetry": "A1 (∥ c)", "relative_intensity": 5, "raman_active": true, "kinetic_energy": "Te 56%, Nb 33%"}, {"frequency_cm-1": 137, "symmetry": "E (⊥ c)", "relative_intensity": 0, "raman_active": true, "kinetic_energy": "Cu 73%, Te 20%"}, {"frequency_cm-1": 141, "symmetry": "A1 (∥ c)", "relative_intensity": 0, "raman_active": true, "kinetic_energy": "Cu 90%"}, {"frequency_cm-1": 147, "symmetry": "E (⊥ c)", "relative_intensity": 0, "raman_active": true, "kinetic_energy": "Cu 52%, Te 44%"}, {"frequency_cm-1": 164, "symmetry": "A1 (∥ c)", "relative_intensity": 3, "raman_active": true, "kinetic_energy": "Cu 73%, Te 27%"}, {"frequency_cm-1": 165, "symmetry": "A2", "relative_intensity": null, "raman_active": false, "kinetic_energy": "Cu 65%, Te 35%"}, {"frequency_cm-1": 168, "symmetry": "E (⊥ c)", "relative_intensity": 0, "raman_active": true, "kinetic_energy": "Cu 67%, Te 30%"}, {"frequency_cm-1": 212, "symmetry": "A1 (∥ c)", "relative_intensity": 0, "raman_active": true, "kinetic_energy": "Te 57%, Nb 24%"}, {"frequency_cm-1": 254, "symmetry": "E (⊥ c)", "relative_intensity": 1, "raman_active": true, "kinetic_energy": "S 72%, Cu 16%", "motion": "stretches Cu–S"}, {"frequency_cm-1": 277, "symmetry": "E (⊥ c)", "relative_intensity": 47, "raman_active": true, "kinetic_energy": "Nb 59%, Te 23%"}, {"frequency_cm-1": 407, "symmetry": "A1 (∥ c)", "relative_intensity": 100, "raman_active": true, "kinetic_energy": "S 73%, Nb 25%", "motion": "stretches Nb–S"}]}, "structure": {"cell": {"a": 8.12, "c": 10.241}, "sites": [["Cu", "9b", 0.1605, 0.8395, 0], ["Nb", "3a", 0, 0, 0.1706], ["Te", "9b", 0.1777, 0.8223, 0.2547], ["S", "3a", 0, 0, 0.9445]], "relaxed_in": "r²SCAN+rVV10", "starting_structure": "a calculated one, made by putting other elements into a structure from the Materials Project or the Crystallography Open Database and relaxing it with the learned potential PET-OMat"}, "ground_state": {"method": "r²SCAN+rVV10", "program": "dft", "energy_above_hull_meV_per_atom": 22, "magnetic_order": "none"}, "notes_on_the_results": {"notes": ["The Born charges, as means over directions and each element's atoms, are 0.24 for Cu, 1.34 for Nb, −0.41 for Te and −0.83 for S. A line's dipole needn't follow from the mean Born charges, since their principal values run from −1.50 to 0.17 for Te and from −2.10 to −0.19 for S."]}, "run_times": {"this_property": ["r²SCAN+rVV10 finite-difference Γ-point phonons with their ground state (8 atoms, 108 k-points): 54 s on 16 vCPUs (AMD EPYC).", "r²SCAN DFPT permittivity and Born charges with their ground state (8 atoms, 108 k-points, further k-points of its own for the field's response): 23 s on 16 vCPUs (AMD EPYC).", "Together these used 21 vCPU-minutes."]}}